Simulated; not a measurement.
{"formula": "Cs3MoF6", "space_group": "I4/mmm", "property": "refractive index and optical absorption", "method": {"name": "r²SCAN+U by independent particles, moved to HSE06's gap, without excitons, local fields, phonons or spin–orbit coupling", "program": "dft", "known_error": "We have no test on magnets, and in our tests on 54 other crystals with direct gaps over 1.2 eV, it missed the refractive index measured below the gap by 3% on average."}, "notes": ["In a magnet one shift for all transitions is crude, and those within an ion's own shell, which colour many such crystals, are missing.", "The onsets share the error of HSE06's gap. In our one test on a magnet of a 4d or 5d metal HSE06's gap was about 2 eV wider than the measured one, and in 44 magnetic insulators of 3d metals it missed by 0.7 eV on average.", "The remaining notes are on the crystal's structure and ground state.", "The gap in r²SCAN+U may be too narrow, but a U on Mo or W can also open a gap in a crystal that is really a metal.", "r²SCAN+U can choose the wrong magnetic order, or give one to a crystal that really has none."], "caution": "The crystal's structure or ground state is in some doubt; see the notes after the results.", "structure": {"cell": {"a": 6.775, "c": 10.112}, "sites": [["Cs", "2a", 0, 0, 0], ["Cs", "4d", 0, 0.5, 0.25], ["Mo", "2b", 0, 0, 0.5], ["F", "4e", 0, 0, 0.2906], ["F", "8j", 0.1978, 0.5, 0]], "relaxed_in": "r²SCAN+U (U = 2.7 eV on Mo)", "starting_structure": "a calculated one from the Alexandria database"}, "values": {"refractive_index_at_long_wavelengths": 1.54, "electronic_permittivity": 2.38, "refractive_index_at_589_nm": 1.56, "refractive_index_at_589_nm_by_polarisation": {"across c": 1.55, "along c": 1.56}, "birefringence_at_long_wavelengths": 0.007, "birefringence_at_589_nm": 0.007, "abbe_number": 58, "onset_of_direct_absorption_at_1_per_μm_eV": 5.37, "onset_above_band_gap_eV": 2.36, "onset_of_direct_absorption_at_10_per_μm_eV": 7.99, "direct_absorption_at_589_nm_per_μm": 0, "efficiency_of_an_ideal_solar_cell_0.5_μm_thick_by_direct_absorption_percent": 0.0}, "ground_state": {"method": "r²SCAN+U", "program": "dft", "energy_above_hull_meV_per_atom": 50, "magnetic_order": "ferromagnetic", "kind_of_order_is_decided_in_this_method": false}, "notes_on_the_results": {"notes": ["Every transition is moved down by 0.10 eV, which makes the least direct gap 3.01 eV, as in HSE06. That is also its band gap.", "The transition across r²SCAN+U's least direct gap, at Γ, is forbidden or nearly so: its Kane energy 2|p|²/m is under 0.01 eV. No transition at that point up to 3.0 eV higher has a mean Kane energy of 1 eV.", "Direct absorption that is under 1 per μm, but can still matter in a thick piece, begins at the least direct gap of 3.01 eV.", "Some polarisation reaches 1 per μm at 5.23 eV, and at 5.44 eV all of them do, a spread of 0.20 eV. By axis, it is first reached at 5.44 eV across c and 5.23 eV along c.", "Up to 10 eV, the mean ε₂, smoothed by 0.1 eV, has a peak of 3.1 at 8.7 eV.", "Sunlight (AM1.5G) offers 1.8 mA/cm² above the band gap of 3.01 eV, of which a film 500 nm thick on a mirror, with no reflection at its front, absorbs 0.0. With only the radiative loss of a perfect absorber with that gap, a film's efficiency would be 0.0%.", "The remaining notes are on the crystal's structure and ground state.", "The crystal lies 50 meV per atom above another structure of this formula, one built by analogy with a form of Rb₃MoF₆, in space group Fm-3m.", "The magnetic order is undecided, since the lowest states are too close to rank with confidence.", "The gap depends on the order: in r²SCAN+U and on the same k-points, another state, with opposed spins and no net moment, has a gap that is 0.09 eV wider."]}, "run_times": {"this_property": ["HSE06 single point with band energies (10 atoms, 3×3×3 k-mesh, bands at 4 k-points, spin-polarised): 13 s on 16 vCPUs (Intel Xeon).", "PBEsol+U single point (10 atoms, 16 k-points, spin-polarised): 7 s on 4 vCPUs (Intel Xeon).", "HSE06 single point (10 atoms, 3×3×3 k-mesh, spin-polarised): 16 s on 16 vCPUs (Intel Xeon).", "r²SCAN+U single point with independent-particle optics (10 atoms, 6×6×6 k-mesh, 92 bands, k·p interpolation between the k-points, spin-polarised): 60 s on 4 vCPUs (Intel Xeon).", "r²SCAN+U single point with independent-particle optics (10 atoms, 6×6×6 k-mesh, 1 k-point for the optics, 25 empty bands, spin-polarised): 67 s on 4 vCPUs (Intel Xeon).", "Together these used 17 vCPU-minutes."]}}